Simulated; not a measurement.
{"material": "Cu(001) on YAlO₃(100) (orthorhombic perovskite structure)", "family": "metal films on oxides and halides", "design": {"metal": "Cu(001)", "substrate": "YAlO3(100)"}, "interface": "Cu(001) on YAlO₃(100) (orthorhombic perovskite structure)", "metal_structure": "fcc", "model": "A clean film on a clean face, at 0 K. It is strained to a common cell with at least six of its atoms to a layer, and never to a smaller one or a multiple of that, even where the two lattices match, so it usually meets the face at many different sites. The work of adhesion is the work to part them, or twice the metal's surface energy if that is less. The contact angle follows from it by the Young–Dupré equation.", "method": "r²SCAN+rVV10 with PAW at 450 eV, in the DFT code. The learned potential PET-MAD searched for the face's reconstruction and the film's placing, and DFT relaxed the lowest that it found, with the ceramic's lower half held and the film's outer layers rigid. There is no dipole correction. Each material's crystal and surface energy, and an insulator's band edges, were calculated once beforehand, and aren't among this design's timed runs.", "check_against_measurements": {"summary": "The work of adhesion was compared with published wetting, mostly read at second hand (Harding 1970, Ogino 1973, Li 1992, Gladkikh 2015, and others). Nearly all is of liquid drops, whose works were divided by 0.78, the median ratio of the liquids' measured tensions to the calculated surface energies. On 46 pairs, changes were 0.73 J/m² off, against 0.84 for predicting none, but changes of substrate alone were no better than predicting none, and Fe, Co and Ni on silica came out about 1 J/m² too low. So the least change is supported only for a change of metal. A single contact angle, fitted to all pairs, does better, at 0.60. Pairs that reacted in the laboratory were left out, though some are allowed here, such as Ti on MgO. The angle was not scored, and the height and the barrier are unchecked. Three pairs that were found later, on Y₂O₃ and BaTiO₃, were missed by 0.4 to 0.6 J/m², and leave those figures nearly as they are. Only 16 of the listed crystals were compared, so the rest are unchecked, as are films of Sb, Bi and compounds.", "properties": {"work of adhesion": {"bar": "missed, with an error in a change of 0.73 J/m² where at most 0.45 was allowed, and 73% of signs right where 80% were needed", "least_change_taken_as_resolved": "0.8 J/m²"}}, "failed": {"a work of adhesion's change between two substrates": "an error in a change of 0.68 J/m², against a bar of 0.45 and 0.60 for predicting no change"}}, "work_of_adhesion_J_per_m2": 1.26, "work_to_part_J_per_m2": 1.26, "work_to_part_before_sides_relax_J_per_m2": 1.43, "work_to_part_by_PET_MAD_J_per_m2": 0.97, "given_back_as_sides_relax_J_per_m2": {"film": 0.01, "ceramic": 0.16}, "contact_angle_degrees": 112, "metal_surface_energy_J_per_m2": 2.02, "ceramic_surface_energy_mean_of_both_faces_J_per_m2": 1.93, "first_layer_above_highest_ceramic_atom_angstrom": 1.89, "first_layer_to_nearest_ceramic_atom": {"Cu–O": {"least_angstrom": 2.01, "mean_angstrom": 2.64, "film_atoms": 6, "film_atoms_near_the_least": 2, "near_means_within_angstrom": 0.35}, "Cu–Y": {"least_angstrom": 2.95, "mean_angstrom": 3.18, "film_atoms": 6, "film_atoms_near_the_least": 5, "near_means_within_angstrom": 0.35}, "Cu–Al": {"least_angstrom": 3.27, "mean_angstrom": 3.41, "film_atoms": 6, "film_atoms_near_the_least": 5, "near_means_within_angstrom": 0.35}}, "in_the_top_angstrom_of_a_cell_of_the_bare_face": "4 O, 1 Y and 2 Al", "area_angstrom2": 38.1, "film_principal_strains": [0.0263, -0.0254], "angle_as_laid_between_film_shortest_in_plane_bond_and_face_shortest_repeat_degrees": 0.0, "k_mesh": [5, 4, 1], "electron_barrier_with_HSE06_edges_eV": 3.2, "ceramic_HSE06_gap_on_its_mesh_eV": 7.38, "barrier_range_over_the_middle_atoms_eV": 0.21, "barrier_definition": "The bulk's HSE06 conduction edge, lined up on the electrostatic potential at the slab's middle atoms, less the slab's r²SCAN+rVV10 Fermi level. The range is the span of those atoms' line-ups. That span is between single sites of a thin, relaxed slab, and isn't the mean's error. In 173 test designs the innermost atoms alone moved the mean by at most about 0.25 eV.", "bulk_HSE06_and_r2SCAN_edges_seconds_on_16_CPUs": 37, "crystals": ["YAlO₃ is indexed in Pnma, with a = 5.310 Å, b = 7.362 Å, c = 5.168 Å, as DFT relaxed it. It started from the Materials Project's entry mp-3792, which PET-MAD relaxed first."], "structure_relaxed_by_PET_MAD": {"cell_angstrom": [[0.0, 5.168, 0.0], [-7.362, 0.0, 0.0], [0.0, 0.0, 28.149]], "elements": ["O", "O", "Y", "O", "Al", "Al", "O", "Y", "O", "O", "O", "O", "Y", "O", "Al", "Al", "O", "Y", "O", "O", "O", "O", "Y", "O", "Al", "Al", "O", "Y", "O", "O", "O", "O", "Y", "O", "Al", "Al", "O", "Y", "O", "O", "Cu", "Cu", "Cu", "Cu", "Cu", "Cu", "Cu", "Cu", "Cu", "Cu", "Cu", "Cu", "Cu", "Cu", "Cu", "Cu", "Cu", "Cu", "Cu", "Cu", "Cu", "Cu", "Cu", "Cu"], "positions_angstrom": [[-7.246, 1.644, 5.5], [-3.8, 1.644, 5.5], [-1.842, 2.442, 6.146], [-5.522, 4.74, 6.19], [-7.26, 0.127, 6.499], [-3.785, 0.127, 6.499], [-1.841, 0.217, 6.425], [-5.522, 2.555, 6.552], [-3.39, 3.669, 7.439], [-0.292, 3.669, 7.439], [-4.002, 1.036, 8.054], [-7.042, 1.036, 8.054], [-1.841, 5.053, 8.748], [-5.522, 3.032, 8.93], [-7.33, 2.597, 9.038], [-3.714, 2.597, 9.038], [-1.841, 2.172, 9.087], [-5.522, 0.053, 9.427], [-0.323, 4.102, 10.169], [-3.358, 4.102, 10.169], [-7.051, 1.527, 10.69], [-3.992, 1.526, 10.689], [-1.839, 2.632, 11.369], [-5.521, 4.745, 11.687], [-0.018, -0.007, 11.769], [-3.66, -0.008, 11.767], [-1.839, 0.438, 11.898], [-5.52, 2.497, 12.058], [-3.337, 3.609, 12.79], [-0.344, 3.614, 12.803], [-3.977, 1.044, 13.428], [-7.06, 1.042, 13.434], [-1.834, 5.126, 14.184], [-5.519, 2.914, 14.314], [-0.072, 2.653, 14.353], [-3.599, 2.653, 14.344], [-1.836, 2.119, 14.633], [-5.512, 5.124, 14.792], [-0.196, 4.147, 15.414], [-3.482, 4.158, 15.375], [-9.089, 4.124, 17.263], [-6.66, 4.044, 17.284], [-11.541, 4.054, 17.267], [-9.103, 6.715, 17.262], [-6.62, 6.635, 17.335], [-11.583, 6.641, 17.327], [-10.312, 5.378, 19.047], [-7.883, 5.381, 19.055], [-5.414, 5.322, 19.059], [-10.316, 2.798, 19.054], [-7.881, 2.79, 19.064], [-5.414, 2.803, 19.056], [-9.097, 4.081, 20.869], [-6.643, 4.081, 20.869], [-11.551, 4.081, 20.869], [-9.097, 6.665, 20.869], [-6.643, 6.665, 20.869], [-11.551, 6.665, 20.869], [-10.324, 5.373, 22.649], [-7.87, 5.373, 22.649], [-5.416, 5.373, 22.649], [-10.324, 2.789, 22.649], [-7.87, 2.789, 22.649], [-5.416, 2.789, 22.649]]}, "structure_relaxed_by_DFT": {"cell_angstrom": [[0.0, 5.168, 0.0], [-7.362, 0.0, 0.0], [0.0, 0.0, 28.149]], "elements": ["O", "O", "Y", "O", "Al", "Al", "O", "Y", "O", "O", "O", "O", "Y", "O", "Al", "Al", "O", "Y", "O", "O", "O", "O", "Y", "O", "Al", "Al", "O", "Y", "O", "O", "O", "O", "Y", "O", "Al", "Al", "O", "Y", "O", "O", "Cu", "Cu", "Cu", "Cu", "Cu", "Cu", "Cu", "Cu", "Cu", "Cu", "Cu", "Cu", "Cu", "Cu", "Cu", "Cu", "Cu", "Cu", "Cu", "Cu", "Cu", "Cu", "Cu", "Cu"], "positions_angstrom": [[-7.246, 1.644, 5.5], [-3.8, 1.644, 5.5], [-1.842, 2.442, 6.146], [-5.522, 4.74, 6.19], [-7.26, 0.127, 6.499], [-3.785, 0.127, 6.499], [-1.841, 0.217, 6.425], [-5.522, 2.555, 6.552], [-3.39, 3.669, 7.439], [-0.292, 3.669, 7.439], [-4.002, 1.036, 8.054], [-7.042, 1.036, 8.054], [-1.841, 5.053, 8.748], [-5.522, 3.032, 8.93], [-7.33, 2.597, 9.038], [-3.714, 2.597, 9.038], [-1.841, 2.172, 9.087], [-5.522, 0.053, 9.427], [-0.323, 4.102, 10.169], [-3.358, 4.102, 10.169], [-7.053, 1.527, 10.669], [-3.995, 1.526, 10.667], [-1.842, 2.637, 11.383], [-5.525, 4.754, 11.674], [-0.022, 0.004, 11.768], [-3.663, 0.004, 11.766], [-1.843, 0.442, 11.877], [-5.525, 2.504, 12.049], [-3.354, 3.62, 12.766], [-0.335, 3.625, 12.78], [-3.989, 1.052, 13.394], [-7.064, 1.048, 13.4], [-1.841, 5.138, 14.191], [-5.53, 2.905, 14.288], [-0.08, 2.66, 14.325], [-3.61, 2.661, 14.312], [-1.845, 2.141, 14.55], [-5.523, 5.122, 14.755], [-0.193, 4.142, 15.385], [-3.508, 4.16, 15.333], [-9.074, 4.098, 17.252], [-6.654, 4.02, 17.251], [-11.519, 4.03, 17.228], [-9.09, 6.684, 17.297], [-6.616, 6.623, 17.311], [-11.566, 6.628, 17.307], [-10.308, 5.349, 19.023], [-7.869, 5.352, 19.033], [-5.407, 5.303, 19.015], [-10.314, 2.785, 19.024], [-7.866, 2.776, 19.036], [-5.406, 2.79, 19.024], [-9.09, 4.061, 20.817], [-6.636, 4.061, 20.817], [-11.545, 4.061, 20.817], [-9.09, 6.645, 20.817], [-6.636, 6.645, 20.817], [-11.545, 6.645, 20.817], [-10.318, 5.353, 22.598], [-7.864, 5.353, 22.598], [-5.41, 5.353, 22.598], [-10.318, 2.769, 22.598], [-7.864, 2.769, 22.598], [-5.41, 2.769, 22.598]]}, "run_times": ["search of a film's placings with PET-MAD (64 atoms): 42 s on 16 vCPUs (AMD EPYC).", "r²SCAN+rVV10 relaxation of a slab, 5 runs (24 to 64 atoms): 33 to 222 s each on 16 vCPUs (AMD EPYC, Intel Xeon).", "r²SCAN+rVV10 levels of a slab (64 atoms): 56 s on 16 vCPUs (AMD EPYC)."]}